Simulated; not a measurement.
{"formula": "Cr4Al11", "space_group": "P-1", "property": "magnetic ground state among collinear orders", "method": {"name": "r²SCAN", "program": "dft", "known_error": "On metals of V to Ni other than oxides and halides in our tests, it told rightly whether a magnet has a net moment or is an antiferromagnet in 82 of 96, made strong magnets' net moments 14% too large on average, and gave moments to 13 of 22 that have no magnetic order."}, "notes": ["The moments are spins alone, and a site's is that within a sphere whose radius is about 0.4 of its atom's shortest bond.", "A label such as Cr1 counts that element's sites, in the structure's order.", "r²SCAN puts the magnetic metals Cr, Fe and Co too low in energy beside many of their compounds, so one that has been made can seem unstable, most of all where that element is among its competing phases.", "r²SCAN can give a metal moments that are too large, or that the real one lacks, and can choose the wrong order."], "caution": "Some of these results are doubtful; see the notes after them.", "values": {"magnetic_order": "antiferromagnetic", "kind_of_order_is_decided_in_this_method": true, "net_moment_μB_per_formula_unit": 0.0, "site_moments_μB": {"Cr1": [2.54, -2.54], "Cr2": [1.74, -1.74], "Al5": [0.05, -0.05], "Al6": [0.05, -0.05]}, "list_of_orders": [{"order": "spins opposed in all of the Cr1–Cr1 pairs at 2.62 Å, none of the Cr1–Cr2 pairs at 3.11 Å, none of the Cr2–Cr2 pairs at 3.17 Å and none of the Cr1–Cr1 pairs at 4.56 Å", "energy_meV_per_magnetic_atom": -145}, {"order": "the ground state's order (spins opposed in all of the Cr1–Cr1 pairs at 2.62 Å, none of the Cr1–Cr2 pairs at 3.11 Å, none of the Cr2–Cr2 pairs at 3.17 Å and all of the Cr1–Cr1 pairs at 4.56 Å)", "energy_meV_per_magnetic_atom": -132}, {"order": "spins opposed in all of the Cr1–Cr1 pairs at 2.62 Å, all of the Cr1–Cr2 pairs at 3.11 Å, none of the Cr2–Cr2 pairs at 3.17 Å and none of the Cr1–Cr1 pairs at 4.56 Å", "energy_meV_per_magnetic_atom": -100}, {"order": "parallel spins", "energy_meV_per_magnetic_atom": 0}]}, "structure": {"cell": {"a": 5.105, "b": 5.2, "c": 8.914, "alpha": 72.89, "beta": 87.64, "gamma": 79.23}, "sites": [["Cr", "2i", 0.3485, 0.8653, 0.6035], ["Cr", "2i", 0.344, 0.6028, 0.134], ["Al", "1a", 0, 0, 0], ["Al", "2i", 0.0785, 0.8466, 0.3246], ["Al", "2i", 0.1505, 0.553, 0.8758], ["Al", "2i", 0.1386, 0.3054, 0.3802], ["Al", "2i", 0.3965, 0.3511, 0.6301], ["Al", "2i", 0.4643, 0.1044, 0.1239]], "relaxed_in": "r²SCAN", "starting_structure": "a calculated one from the Materials Cloud three-dimensional crystals database, as copied in the data set Massive Atomic Diversity"}, "ground_state": {"method": "r²SCAN", "program": "dft", "energy_above_hull_meV_per_atom": 78}, "notes_on_the_results": {"notes": ["By their coarse meshes of k-points, the list's energies can be several meV off.", "Spins are opposed in all of the Cr1–Cr1 pairs at 2.61 Å and in none of the Cr1–Cr2 pairs at 3.06 Å. The spins form (1 0 −1) layers 2.0 to 2.3 Å apart, two up and two down.", "This is the lowest state found from 48 collinear starts. The list's distances and energies, per Cr, are from rougher runs with fewer k-points, on one structure close to the final one. With the two compared states relaxed and with the full k-points, this state lies 69 meV per Cr below parallel spins. The order that is lowest in the list ends 5.3 meV per Cr above this one. The list leaves out further states, from −51 up."]}}